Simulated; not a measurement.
{"material": "amorphous Si₇₅Ba₁₅Al₁₀ oxynitride with 16% N", "nominal_atomic_percent": {"Al": 3.75, "Ba": 5.62, "N": 10.0, "O": 52.5, "Si": 28.12}, "how_its_cells_were_made": "The learned potential PET-MAD-S 1.6 cooled 6 melts of about 99 atoms (starting temperature 3800 to 4300 K) at 83 to 96 K/ps, with its pressure corrected to DFT's, to 45% of their starting temperature, and then to 300 K in a few ps. VASP, in r²SCAN+rVV10 without spin, then relaxed each glass's atoms and volume at 0 K. Springs kept the hot anions from pairing. So fast a quench leaves more disorder than a real glass has, and the composition may really crystallise or unmix.", "cells": 6, "density": {"method": "The volume that VASP's r²SCAN+rVV10 gave after the learned potential's quench.", "known_error": "It was 4% from the measured density (root mean square) in 45 oxide glasses and dense films.", "caution": "Some of these results are doubtful; see the notes after them.", "g_per_cm3": 3.06, "notes_on_the_results": {"caution": ["In cell 5, 7.8% of the volume lies over 2.2 Å from any atom, where another cell of this glass has 1%. Such holes can put the density, the conductivity and the dielectric constants far under a dense film's."]}}, "thermal_conductivity": {"method": "Calculated by the harmonic theory of Allen and Feldman, in r²SCAN+rVV10 without spin, by our plane-wave PAW DFT code. That relaxed each cell's atoms again at its volume, to 0.003 eV/Å, and found its force constants by perturbation theory, at 500 eV and Γ. They were interpolated to 4×4×4 wavevectors, with the long-ranged forces of the Born charges. A mode's diffusivity sums its couplings to the others by the heat flux, and we gave that sum's delta function a Gaussian's standard deviation of 1.4 to 1.5 meV, which is four spacings of the lower half of the modes. The modes have Bose–Einstein statistics, and the structure is frozen at every temperature. Anharmonicity, the long free paths of sound waves, any electrons' heat and a film's interfaces are left out.", "known_error": "It usually reads low, and it failed its check on films. For about 55 bulk oxide glasses at room temperature, it gave a median 0.8 of the measured value, and 0.65 to 1.1 for eight in ten. About a quarter of those were measured as diffusivities, which we multiplied by our own heat capacities. For 19 oxide and nitride films the median was 0.8 too, but that range was 0.5 to 1.6, and it predicted the changes between one laboratory's films no better than assuming none. In–Zn and In–Ga–Zn oxides read 0.45 to 0.75, and no oxide of Hf or Zr could be checked. Other temperatures are nearly unchecked, and the cold values can be much lower still, as Si₃N₄'s was at 100 K.", "numerical_tests": "In tests on three to fourteen oxide cells each, other k-points, a higher cutoff or HSE06 moved the value at 300 K by under 2%. Twice the atoms moved Al₂O₃'s by 2%, and SiO₂'s by −1 ± 8%. VASP's force constants, with our own sum, agreed within 3% in two cells.", "cautions": ["Some of these results are doubtful; see the notes after them."], "at_300_k_w_per_m_k": 0.811, "its_standard_error_over_the_cells": 0.03, "by_cell_at_300_k_w_per_m_k": {"1": 0.836, "2": 0.882, "3": 0.765, "4": 0.781, "5": 0.705, "6": 0.896}, "thermal_diffusivity_at_300_k_mm2_per_s": 0.453, "by_temperature_w_per_m_k": {"100 K": 0.377, "150 K": 0.542, "200 K": 0.66, "250 K": 0.746, "300 K": 0.811, "400 K": 0.898, "500 K": 0.952, "600 K": 0.987}, "notes_on_the_results": {"cautions": ["In cell 5, some interpolated modes away from Γ are imaginary, and are left out."]}}, "minimum_thermal_conductivity": {"method": "Cahill and Pohl's formula, for comparison, with the speeds of sound from Voigt's averages of VASP's r²SCAN+rVV10 elastic constants. For those a learned potential proposed how the ions follow a strain.", "known_error": "For about 75 oxides and nitrides, the value at 300 K was a median 1.0 times the measured one, and 0.7 to 1.6 for eight in ten. Such cells' Young's moduli average about a fifth under the measured ones, so the speeds are probably a tenth low.", "longitudinal_and_transverse_speeds_km_per_s": [5.72, 3.35], "at_300_k_w_per_m_k": 1.0, "at_high_temperature_w_per_m_k": 1.2}, "thermodynamics": {"method": "Our harmonic sums over the same r²SCAN+rVV10 modes of our DFT code, at constant volume.", "known_error": "They weren't checked against measurements. They leave out anharmonicity, expansion, the glass transition and the configurational entropy.", "heat_capacity_j_per_g_k": {"100 K": 0.218, "150 K": 0.335, "200 K": 0.433, "250 K": 0.516, "300 K": 0.585, "400 K": 0.688, "500 K": 0.758, "600 K": 0.804}, "vibrational_entropy_at_300_k_j_per_k_and_mole_of_atoms": 15.3, "zero_point_energy_mev_per_atom": 97.8}, "vibrations": {"method": "Our sums over the same harmonic r²SCAN+rVV10 modes and Allen–Feldman diffusivities of our DFT code, with the cells pooled. A participation ratio is 1 where all atoms share a mode's energy equally.", "known_error": "They weren't checked against measurements. In four cells of various glasses, VASP's wavenumbers agreed within about 5 cm⁻¹ (root mean square). So small a cell describes the lowest band poorly, and overstates a localised mode's participation ratio.", "columns": ["per cent of the modes", "their mean diffusivity in mm²/s", "per cent of the conductivity at 300 K", "their mean participation ratio at Γ", "per cent of the infrared intensity at Γ, by the Born charges of every cell"], "by_wavenumber_per_cm": {"0 to 100": [7.7, 0.584, 15.9, 0.14, 0.7], "100 to 200": [11.9, 0.6, 24.4, 0.42, 1.2], "200 to 300": [11.9, 0.556, 21.0, 0.46, 1.7], "300 to 400": [12.9, 0.464, 17.1, 0.47, 4.7], "400 to 500": [11.5, 0.355, 10.2, 0.45, 9.5], "500 to 600": [6.3, 0.279, 3.7, 0.37, 4.4], "600 to 700": [5.9, 0.289, 2.9, 0.32, 4.7], "700 to 800": [7.1, 0.22, 2.1, 0.28, 7.0], "800 to 900": [4.8, 0.11, 0.6, 0.15, 10.0], "900 to 1000": [5.8, 0.135, 0.6, 0.13, 21.9], "1000 to 1100": [8.0, 0.208, 1.0, 0.2, 23.7], "1100 to 1200": [4.9, 0.21, 0.5, 0.13, 7.9], "1200 to 1300": [1.0, 0.12, 0.0, 0.04, 2.4], "1300 to 1400": [0.1, 0.067, 0.0, 0.02, 0.2]}}, "dielectric_response": {"method": "Perturbation theory in r²SCAN+rVV10 by our DFT code, on a shifted 2×2×2 mesh, with the ions' part from the harmonic modes at Γ. One soft mode can dominate that part in a cell, so these are medians over every cell.", "known_error": "These weren't themselves checked against measurements. In 356 oxide cells both constants were a median 2% above those of a method in VASP, whose static constant erred by about 25% against measured oxides. That one was 1.6 to 1.8 times too high for five of nine films with much La or Zr, and only 0.4 to 0.6 of the four highest measured constants, those of Nb₂O₅, SrTa₂O₆, LaLuO₃ and a bismuth borate.", "electronic_dielectric_constant": 2.63, "static_dielectric_constant": 6.9, "mean_born_charges_e": {"Al": 2.76, "Ba": 2.59, "N": -2.07, "O": -1.76, "Si": 3.15}}, "run_times": ["r²SCAN+rVV10 relaxation, perturbation theory with a field and Allen–Feldman sums in our DFT code, 6 runs (96 to 101 atoms): 337 to 543 s each on 16 vCPUs (AMD EPYC)."]}